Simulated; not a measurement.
{"formula": "Mg3BN3", "space_group": "P6_3/mmc", "property": "point defect", "of": {"defect": "S on N's site", "site": ["N", "2c", "1/3", "2/3", 0.25]}, "method": {"name": "HSE06 supercell at one k-point, with the atoms held where r²SCAN left them after a search in PBEsol, and corrected for its size", "program": "VASP 6.6.1, with our DFT code for the band gap and the permittivities, and pydefect 0.10.1 for the correction", "known_error": "Twenty donors' levels were 0.13 eV from measured ones on average, but the eight deeper than 0.1 eV were 0.3 off and the worst 1.2."}, "notes": ["Charges from +1 to −1 were calculated, in a supercell of 126 atoms whose images lie 10.6 Å apart. There, at one mean-value k-point, away from Γ, VASP relaxed nine defect structures with PBEsol, and then, with r²SCAN, the best at each charge that the defect held. A relaxation stops, often at its first step in the second functional, once it is predicted to gain under 4 meV more in the first or 8 meV in the second, and that gain is counted. One that runs out of steps may have up to 50 meV left. The size correction (after Kumagai and Oba) uses a static permittivity of 6.3 to 13.6 by axis. Of two sites it is on the one that is lowest at a charge of +1, by 1.94 eV in PBEsol. Its other charges were started only there, and on another site its levels may differ.", "Only the nearest neighbours are listed, so longer bonds may be left out.", "The remaining notes are on the crystal's structure and ground state.", "The gap in r²SCAN is typically 20 to 30% too narrow, by our tests."], "caution": "Some of these results are doubtful; see the notes after them.", "values": {"host_band_gap_eV": 2.53, "stable_charges": [1, 0], "further_charges_may_be_stable": true, "transition_levels": [{"charges": "+1/0", "above_valence_band_eV": null, "below_conduction_band_eV": null}]}, "structure": {"cell": {"a": 3.535, "c": 16.006}, "sites": [["Mg", "2b", 0, 0, 0.25], ["Mg", "4f", "1/3", "2/3", 0.1227], ["B", "2a", 0, 0, 0], ["N", "2c", "1/3", "2/3", 0.25], ["N", "4e", 0, 0, 0.0837]], "relaxed_in": "r²SCAN", "starting_structure": "a measured one from the Crystallography Open Database"}, "ground_state": {"method": "r²SCAN", "program": "our DFT code", "energy_above_hull_meV_per_atom": 16, "magnetic_order": "none"}, "notes_on_the_results": {"notes": ["VASP then ran HSE06 on two of the defect's structures and on the perfect cell, with the atoms held. Those are the states that were stable in r²SCAN or might become so, and the hybrid hasn't tested any other charge. The valence-band top is the perfect cell's highest level, moved by r²SCAN's step from its k-point to the true top, and the gap of 2.5 eV is HSE06's by our DFT code.", "As the Fermi level rises through the gap, the defect's charge goes from +1 to 0. (+1/0) isn't settled: at a charge of 0, the search for a trapped electron found only one that has at most a quarter of its orbital on any one atom, and whose depth this method can't give. It isn't known whether the defect can turn negative.", "Counting from the valence-band top, the study from r²SCAN's energies, in the same gap, has (+1/0) not settled.", "At a charge of +1, it has 5 Mg at 2.34 Å, where N had 5 Mg at 2.04 Å.", "At a charge of −1 the extra electrons spread widely from each of the search's usual starting structures that settled in PBEsol, whose conduction band lies too low. So three distorted starting structures were relaxed again at a k-point where that band lies 0.78 eV higher. The lowest structure that kept those electrons localised was relaxed in r²SCAN at the usual k-point, and kept them there too.", "These further numbers aren't settled. By HSE06's own states, at +1 and 0, (+1/0) lies 0.12 eV inside the conduction band. The energy of an electron in a wide orbital depends on the cell. At its one k-point, the perfect crystal's lowest empty level lies 0.66 eV above the conduction-band bottom, and the electron gains up to 0.08 eV by exchange with itself.", "HSE06 often makes so wide a gap too narrow, by a few tenths of an eV or, in the widest, by over 2 eV, so levels may lie further from one edge or both than is given, and one just inside the true gap may be missed.", "The remaining notes are on the crystal's structure and ground state.", "Only estimates put some other structures of this formula higher, so one may still be lower. They rest partly on a stored DFT result in our DFT code's r²SCAN+rVV10, shifted by a fit to the scale of our DFT code's r²SCAN, and partly on a structure that a learned potential relaxed, and DFT didn't."]}, "run_times": {"this_property": ["Our DFT code, r²SCAN single point (14 atoms, 98 k-points): 6 s on 4 vCPUs (AMD EPYC).", "Our DFT code, HSE06 single point (14 atoms, 98 k-points): 17 s on 16 vCPUs (AMD EPYC).", "Our DFT code, r²SCAN single point with band energies (14 atoms, 128 k-points, bands at 4 k-points): 8 s on 4 vCPUs (AMD EPYC).", "Our DFT code, r²SCAN DFPT Γ-point phonons, permittivity and Born charges with their ground state (14 atoms, 128 k-points, further k-points of its own for the field's response): 18 s on 16 vCPUs (AMD EPYC).", "pydefect, finite-size charge corrections, 13 runs: 2 to 10 s each on 4 vCPUs (AMD EPYC), summing to 49 s.", "Its runs, timed or not, include those on the perfect crystal, and the semilocal search for the defect's structures."]}}